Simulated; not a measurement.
{"material": "amorphous Hf₉₂Sr₈ oxide", "family": "amorphous high-κ oxides", "design": {"base": "Hf", "second": "Sr", "second_percent": 8, "third": null, "third_percent": 0, "fourth": null, "fourth_percent": 0, "nitrogen": 0}, "nominal_atomic_percent": {"Hf": 31.51, "O": 65.75, "Sr": 2.74}, "method": "One cell of this glass, which learned potentials quenched from the melt and DFT then relaxed. One cell's values scatter about the glass's. Springs kept the hot anions from pairing. So fast a quench leaves more disorder than a real glass has, and the composition may really crystallise or unmix. VASP then calculated the cells in r²SCAN+rVV10 at one k-point, without spin. A cell counts as relaxed if no force is over 0.15 eV/Å. A learned potential proposes how the ions follow a strain or a field, and directions in which it slides are pinned. That can leave one cell's modulus a fifth too high. The moduli are Voigt's averages, an upper bound. Neighbours are counted within 1.32 times the cation's usual distance to its three nearest anions, and their means are over the cations. The mean bond length averages each kind of bond's median. The formation energy is from the elements' crystals and molecules, whose runs had their own cutoff and k-meshes, with no correction. The electrons' responses are plain r²SCAN's. The spectrum is of independent electrons on a finer mesh, with the empty bands raised by HSE06's shift. Tauc's line is fitted where α is 30,000 to 200,000 per cm, and no gap is given where it ends well below the cells' lowest transitions. The index is at 633 nm, from ε∞ in a finite field, with that spectrum's dispersion.", "check_against_measurements": {"summary": "Against measurements on dense films and bulk glasses of oxides and oxynitrides, this method's mean error, and its root-mean-square error in a change, were: density 1% low and 5% (45 cases); Young's modulus 18% low and 21% (29 cases); index 1% high and 3% (34 cases); dielectric constant κ 3% low and 37% (76 cases); Tauc gap 13% low and 23% (31 cases, and 1 with no value). Over amorphous materials of all sorts, they were 1% high and 2% for 50 bond lengths, and 1% high and 13% for 53 coordination numbers. No formation energy or thermal conductivity was compared.", "properties": {"density": {"bar": "met", "least_change_taken_as_resolved": "12%"}, "Young's modulus": {"bar": "missed, with an error in a change of 21% (23% among films), against a bar of 11% and 64% for predicting no change", "least_change_taken_as_resolved": "26%"}, "refractive index": {"bar": "missed, with an error in a change of 4.1% among films, against a bar of 3.5% and 19% for predicting no change", "least_change_taken_as_resolved": "7%"}, "dielectric constant κ": {"bar": "missed, with an error in a change of 37% (45% among films), against a bar of 15% and 90% for predicting no change", "least_change_taken_as_resolved": "57%"}, "Tauc gap": {"bar": "missed, with an error in a change of 23%, against a bar of 9% and 39% for predicting no change", "least_change_taken_as_resolved": "26%"}, "mean bond length": {"bar": "missed, with an error in a change of 2.7% among films, against a bar of 2% and 22% for predicting no change", "least_change_taken_as_resolved": "4%"}, "mean coordination number": {"bar": "missed, with an error in a change of 13% (15% among films), against a bar of 10% and 69% for predicting no change", "least_change_taken_as_resolved": "17%"}}}, "atoms_in_the_cell": {"Hf": 31, "O": 65, "Sr": 3}, "density_g_per_cm3": 8.879, "youngs_modulus_gpa": 115.187, "mean_coordination": 6.382, "mean_bond_length_angstrom": 2.158, "formation_energy_ev_per_atom": -3.686, "static_dielectric_constant": 17.349, "refractive_index": 2.047, "tauc_gap_ev": 5.384, "bulk_modulus_gpa": 95.808, "shear_modulus_gpa": 44.316, "electronic_dielectric_constant": 4.07, "hse06_gap_between_levels_at_gamma_ev": 5.059, "failures": [], "structure_from_the_learned_potential": {"cubic_cell_side_angstrom": 10.859, "positions_angstrom": {"Hf": [[8.282, 8.499, 3.619], [4.576, 3.617, 4.783], [1.138, 7.511, 8.673], [6.694, 8.899, 6.579], [6.83, 6.581, 8.952], [4.035, 3.683, 1.583], [1.512, 3.005, 10.403], [1.836, 5.255, 4.565], [0.521, 10.666, 9.915], [0.367, 4.262, 7.682], [2.299, 1.865, 6.24], [4.206, 6.803, 6.4], [10.27, 5.089, 2.62], [2.138, 0.646, 2.25], [3.57, 5.886, 9.813], [5.835, 0.976, 1.199], [10.658, 1.945, 4.291], [5.521, 6.775, 1.56], [8.792, 8.111, 0.399], [9.243, 0.229, 6.632], [4.635, 9.321, 3.837], [9.131, 2.193, 9.264], [7.341, 10.407, 9.388], [10.261, 5.618, 10.417], [5.553, 3.252, 9.337], [9.245, 0.504, 1.275], [9.64, 6.733, 6.388], [5.14, 0.899, 7.174], [6.728, 1.363, 4.113], [7.32, 5.235, 4.242], [7.701, 3.208, 6.765]], "O": [[0.897, 6.309, 3.194], [1.976, 1.134, 9.958], [5.406, 6.912, 10.434], [0.188, 8.05, 6.849], [6.42, 0.07, 5.688], [5.665, 2.905, 7.221], [1.449, 5.279, 9.592], [10.415, 3.711, 9.537], [7.475, 8.379, 9.747], [5.543, 7.592, 7.666], [3.889, 0.525, 1.268], [9.798, 6.609, 1.403], [7.73, 1.27, 2.361], [5.341, 5.434, 5.451], [9.308, 10.02, 10.515], [7.788, 1.28, 7.799], [1.502, 9.477, 8.657], [4.297, 8.027, 2.414], [3.508, 3.729, 10.196], [6.689, 3.289, 4.879], [7.568, 3.663, 8.85], [9.176, 9.457, 2.081], [10.255, 6.032, 8.273], [5.92, 5.242, 2.743], [8.279, 4.971, 6.081], [5.113, 1.328, 9.202], [2.756, 9.99, 3.533], [8.301, 6.058, 10.277], [1.677, 2.829, 7.98], [2.664, 7.654, 10.198], [5.687, 2.955, 0.521], [10.704, 0.991, 2.615], [6.098, 10.218, 0.117], [10.182, 0.622, 8.444], [0.33, 0.804, 5.956], [7.311, 7.695, 1.858], [5.78, 10.032, 8.081], [10.444, 1.593, 0.004], [7.882, 7.236, 7.188], [9.725, 2.999, 7.223], [5.843, 10.68, 3.048], [7.831, 1.275, 10.585], [8.931, 9.599, 5.131], [0.328, 3.796, 3.962], [0.173, 4.318, 0.976], [0.333, 5.357, 5.997], [3.326, 4.386, 3.407], [8.943, 6.734, 4.289], [4.274, 1.711, 5.421], [2.706, 6.954, 5.094], [1.22, 10.187, 0.977], [8.658, 1.636, 5.137], [8.278, 9.679, 7.641], [10.702, 7.684, 10.251], [2.286, 2.642, 1.435], [2.826, 3.876, 5.881], [5.214, 5.177, 8.689], [8.551, 4.246, 3.132], [6.503, 8.25, 4.523], [3.76, 5.625, 1.043], [2.831, 6.551, 7.834], [5.154, 2.441, 3.018], [4.386, 8.829, 5.793], [1.843, 1.616, 4.193], [3.182, 0.388, 7.225]], "Sr": [[1.858, 7.875, 1.644], [3.789, 10.062, 9.835], [1.858, 9.424, 5.873]]}}, "structure_relaxed_by_dft": {"cubic_cell_side_angstrom": 10.853, "positions_angstrom": {"Hf": [[8.266, 8.476, 3.6], [4.576, 3.613, 4.771], [1.133, 7.5, 8.67], [6.714, 8.909, 6.563], [6.822, 6.592, 8.938], [4.026, 3.663, 1.592], [1.494, 2.996, 10.402], [1.838, 5.261, 4.559], [0.517, 10.66, 9.896], [0.352, 4.265, 7.68], [2.304, 1.864, 6.243], [4.22, 6.802, 6.391], [10.253, 5.084, 2.622], [2.125, 0.644, 2.252], [3.563, 5.883, 9.804], [5.842, 0.976, 1.195], [10.659, 1.949, 4.285], [5.517, 6.746, 1.55], [8.787, 8.106, 0.384], [9.237, 0.238, 6.629], [4.63, 9.307, 3.832], [9.116, 2.203, 9.267], [7.335, 10.403, 9.385], [10.255, 5.621, 10.416], [5.517, 3.253, 9.333], [9.25, 0.499, 1.272], [9.64, 6.741, 6.373], [5.141, 0.891, 7.174], [6.743, 1.362, 4.108], [7.318, 5.217, 4.245], [7.677, 3.226, 6.786]], "O": [[0.871, 6.32, 3.206], [1.975, 1.131, 9.948], [5.392, 6.922, 10.416], [0.206, 8.045, 6.833], [6.442, 0.085, 5.695], [5.64, 2.904, 7.227], [1.438, 5.29, 9.566], [10.401, 3.721, 9.533], [7.464, 8.376, 9.736], [5.558, 7.596, 7.645], [3.886, 0.542, 1.268], [9.769, 6.588, 1.396], [7.724, 1.248, 2.352], [5.354, 5.427, 5.443], [9.303, 10.017, 10.499], [7.782, 1.286, 7.79], [1.505, 9.468, 8.651], [4.314, 8.011, 2.406], [3.498, 3.726, 10.177], [6.688, 3.276, 4.898], [7.543, 3.659, 8.866], [9.165, 9.449, 2.076], [10.25, 6.046, 8.263], [5.919, 5.22, 2.757], [8.271, 4.979, 6.098], [5.125, 1.312, 9.206], [2.744, 9.963, 3.511], [8.298, 6.064, 10.251], [1.673, 2.836, 7.967], [2.647, 7.642, 10.211], [5.679, 2.952, 0.517], [10.703, 0.998, 2.606], [6.095, 10.2, 0.127], [10.164, 0.631, 8.442], [0.336, 0.812, 5.961], [7.306, 7.674, 1.852], [5.785, 10.024, 8.075], [10.44, 1.604, 10.85], [7.894, 7.247, 7.187], [9.7, 2.997, 7.231], [5.826, 10.684, 3.056], [7.828, 1.267, 10.588], [8.893, 9.545, 5.157], [0.343, 3.798, 3.959], [0.183, 4.316, 0.977], [0.339, 5.361, 5.998], [3.318, 4.389, 3.395], [8.939, 6.708, 4.273], [4.279, 1.706, 5.422], [2.735, 6.958, 5.068], [1.192, 10.187, 0.973], [8.678, 1.617, 5.105], [8.283, 9.684, 7.651], [10.687, 7.689, 10.252], [2.273, 2.632, 1.432], [2.827, 3.875, 5.864], [5.203, 5.186, 8.675], [8.55, 4.201, 3.148], [6.491, 8.241, 4.513], [3.776, 5.603, 1.034], [2.843, 6.586, 7.83], [5.155, 2.446, 3.017], [4.392, 8.844, 5.795], [1.85, 1.599, 4.185], [3.177, 0.389, 7.236]], "Sr": [[1.873, 7.889, 1.675], [3.79, 10.047, 9.837], [1.88, 9.427, 5.893]]}}, "run_times": ["melt and quench on the learned potential PET-MAD-S 1.6 (with VASP's single points, to correct its pressure), 6 runs (99 to 102 atoms): 3,470 to 11,429 s each on 4 vCPUs (AMD EPYC, Intel Xeon).", "r²SCAN+rVV10 relaxation in VASP, 6 runs (99 to 102 atoms): 352 to 3,024 s each on 16 vCPUs (AMD EPYC, Intel Xeon).", "r²SCAN response to a field in VASP, 4 runs (99 to 102 atoms): 744 to 2,336 s each on 16 vCPUs (AMD EPYC, Intel Xeon).", "r²SCAN+rVV10 force constants in VASP, 4 runs (99 to 102 atoms): 792 to 1,250 s each on 16 vCPUs (AMD EPYC).", "r²SCAN+rVV10 elastic constants in VASP, 6 runs (99 to 102 atoms): 1,091 to 1,720 s each on 16 vCPUs (AMD EPYC, Intel Xeon).", "HSE06 levels in VASP, 4 runs (99 to 102 atoms): 174 to 356 s each on 16 vCPUs (AMD EPYC).", "r²SCAN optical spectrum in VASP, 4 runs (99 to 102 atoms): 684 to 1,121 s each on 16 vCPUs (AMD EPYC, Intel Xeon)."]}